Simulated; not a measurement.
{"formula": "InGa2N3", "space_group": "Cc", "property": "Seebeck coefficient against doping and temperature", "of": {"carriers": "holes"}, "method": {"name": "Boltzmann equation at a constant relaxation time, on HSE06's bands with spin–orbit coupling, as our own script fitted them to its levels and r²SCAN's", "program": "The DFT code and BoltzTraP2 26.3.1", "known_error": "In our only tests with gaps over 1 eV in r²SCAN, on three oxides and TiCoSb, whose gaps reach 2.2 eV, it fell short of all 14 measured coefficients, typically by a third."}, "notes": ["BoltzTraP2 interpolated the bands from 525 k-points that symmetry leaves distinct, and misses further points near the edges by about 2 meV.", "Each mass is that of one parabolic band with as many holes and the same conductivity or Seebeck coefficient.", "The values without an axis are for grains of all orientations side by side. In so low a symmetry the axes are the conductivity's principal ones, which are found anew at each doping and temperature.", "While one sign of carrier conducts, the coefficient depends on how the relaxation time changes with energy, and not on its length. The second set of values has scattering in proportion to the density of states, which in doped crystals missed measurements by more, nearly always falling short, and sometimes had the wrong sign.", "Doping only moves the Fermi level in the static crystal's bands, which is crude at 10²¹ per cm³. Phonon drag and polarons are left out, and whether the crystal can be so doped or so heated isn't calculated.", "The remaining notes are on the crystal's structure and ground state.", "The gap in r²SCAN is typically 20 to 30% too narrow, by our tests."], "caution": "Some of these results are doubtful; see the notes after them.", "values": {"net_doping_per_cm3": [1e+18, 1e+19, 1e+20, 1e+21], "seebeck_coefficient_microvolt_per_K": {"300 K": [607, 411, 226, 83], "600 K": [712, 514, 319, 142], "900 K": [766, 567, 370, 182]}, "seebeck_coefficient_with_scattering_by_density_of_states_microvolt_per_K": {"300 K": [509, 315, 152, 54], "600 K": [640, 443, 253, 101], "900 K": [705, 507, 312, 138]}, "seebeck_coefficient_by_axis_microvolt_per_K": {"best conducting": {"300 K": [579, 383, 204, 77], "600 K": [695, 497, 304, 136], "900 K": [754, 556, 360, 176]}, "second": {"300 K": [630, 433, 240, 85], "600 K": [722, 524, 327, 146], "900 K": [772, 574, 377, 187]}, "third": {"300 K": [645, 447, 253, 88], "600 K": [729, 531, 334, 147], "900 K": [774, 576, 378, 185]}}, "conductivity_over_relaxation_time_1e18_per_ohm_m_s": {"300 K": [0.03, 0.3, 2.9, 27], "600 K": [0.028, 0.28, 2.8, 27], "900 K": [0.027, 0.27, 2.7, 26]}, "conductivity_over_relaxation_time_by_axis_1e18_per_ohm_m_s": {"best conducting": {"300 K": [0.045, 0.45, 4.1, 32], "600 K": [0.036, 0.35, 3.5, 31], "900 K": [0.032, 0.32, 3.2, 29]}, "second": {"300 K": [0.025, 0.25, 2.6, 27], "600 K": [0.026, 0.26, 2.6, 27], "900 K": [0.026, 0.26, 2.6, 26]}, "third": {"300 K": [0.019, 0.19, 2.0, 24], "600 K": [0.022, 0.22, 2.2, 23], "900 K": [0.023, 0.23, 2.3, 23]}}, "fermi_level_below_the_valence_band_top_eV": {"300 K": [-0.11, -0.05, 0.02, 0.14], "600 K": [-0.28, -0.16, -0.04, 0.12], "900 K": [-0.48, -0.3, -0.12, 0.09]}, "conductivity_mass_in_electron_masses": {"300 K": [0.95, 0.95, 0.98, 1.0], "600 K": [1.0, 1.0, 1.0, 1.0], "900 K": [1.0, 1.1, 1.1, 1.1]}, "seebeck_mass_in_electron_masses": {"300 K": [2.4, 2.4, 2.6, 2.9], "600 K": [2.7, 2.7, 2.8, 2.8], "900 K": [2.7, 2.7, 2.7, 2.7]}, "highest_power_factor_over_relaxation_time_1e10_W_per_m_K2_s": {"300 K": 20, "600 K": 55, "900 K": 86}, "doping_at_that_power_factor_per_cm3": {"300 K": 5e+20, "600 K": 1e+21, "900 K": 1e+21}, "seebeck_coefficient_at_that_power_factor_microvolt_per_K": {"300 K": 116, "600 K": 142, "900 K": 182}, "gap_of_these_bands_eV": 1.92}, "structure": {"cell": {"a": 5.701, "b": 9.916, "c": 5.679, "beta": 109.04}, "sites": [["In", "4a", 0, 0.0869, 0], ["Ga", "4a", 0.0009, 0.4173, 0.9982], ["Ga", "4a", 0.4985, 0.2455, 0.9978], ["N", "4a", 0.359, 0.4033, 0.1035], ["N", "4a", 0.3635, 0.2354, 0.6303], ["N", "4a", 0.3991, 0.0815, 0.1325]], "relaxed_in": "r²SCAN", "starting_structure": "a calculated one from the Alexandria database"}, "ground_state": {"method": "r²SCAN", "program": "dft", "energy_above_hull_meV_per_atom": 37, "magnetic_order": "none"}, "notes_on_the_results": {"notes": ["The bands are r²SCAN's, corrected by a fit to HSE06's own levels at 42 k-points. Near the edges the fit misses a point that is left out of it by about 2 meV, on average.", "The bands have a gap of 1.92 eV, against a gap of 1.16 eV in r²SCAN with spin–orbit coupling.", "Within 0.3 eV of their top, the valence bands have maxima at Γ (one valley), at Γ (one valley, 0.02 eV lower) and at Γ (one valley, 0.05 eV lower).", "The highest power factor is sought among the dopings of 10¹⁷ to 10²¹ per cm³ that give the coefficient the carriers' own sign, and leave the Fermi level within 0.5 eV of the gap. At 600 and 900 K it is still rising at one of those limits.", "The remaining notes are on the crystal's structure and ground state.", "Another structure of this formula, one from the Materials Project in space group Cmc2_1, lies 25 meV per atom below the crystal."]}, "run_times": {"this_property": ["r²SCAN+SOC single point with band energies, 7 runs (12 atoms, 4×4×4 k-mesh): from 12 s (bands at 28 k-points) to 32 s (bands at 125 k-points) on 16 vCPUs, summing to 2.7 min.", "Gaussian-process model of a hybrid's correction to the bands, 3 runs: 2 to 5 s each on 4 vCPUs (Intel Xeon), summing to 10 s.", "HSE06+SOC single point with band energies, 2 runs (12 atoms, 3×3×3 k-mesh, light settings): 64 s (bands at 14 k-points) and 2.2 min (bands at 18 k-points) on 16 vCPUs (AMD EPYC).", "BoltzTraP2, band interpolation and Boltzmann transport (12 atoms, 12 bands, 525 irreducible k-points): 8 s on 4 vCPUs (Intel Xeon).", "BoltzTraP2, band interpolation and search for valleys (12 atoms, 12 bands, 525 irreducible k-points): 6 s on 4 vCPUs (Intel Xeon).", "Together these used 97 vCPU-minutes."]}}